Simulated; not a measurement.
{"formula": "IrAsTe", "space_group": "P2_13", "property": "refractive index and optical absorption", "method": {"name": "r²SCAN by independent particles, moved to HSE06's gap, without excitons, local fields, phonons or spin–orbit coupling", "program": "dft", "known_error": "In our tests on 54 crystals with direct gaps over 1.2 eV, it missed the refractive index measured below the gap by 3% on average, while Abbe numbers were about a quarter too high, and absorption near the edge was often only half the measured."}, "notes": ["If p, d or f levels of Ir and Te form a band edge, spin–orbit coupling mixes them, which can brighten a weak or forbidden transition, though not one that parity forbids.", "The onsets share the error of HSE06's gap. In our tests on nine compounds of Pd, Pt or Ir without moments, none an oxide, fluoride or chloride, HSE06 missed the measured gap by 0.3 eV on average, either way.", "Coordinates of k are in the reciprocal axes of the conventional cell."], "caution": "Some of these results are doubtful; see the notes after them.", "structure": {"cell": {"a": 6.204}, "sites": [["Ir", "4a", 0.0111, 0.0111, 0.0111], ["As", "4a", 0.6221, 0.6221, 0.6221], ["Te", "4a", 0.3784, 0.3784, 0.3784]], "relaxed_in": "r²SCAN", "starting_structure": "a calculated one from the Materials Project"}, "values": {"refractive_index_at_long_wavelengths": 3.95, "electronic_permittivity": 15.6, "refractive_index_at_589_nm": 4.95, "abbe_number": null, "onset_of_direct_absorption_at_1_per_μm_eV": 2.02, "onset_above_band_gap_eV": 0.54, "onset_of_direct_absorption_at_10_per_μm_eV": 2.3, "direct_absorption_at_589_nm_per_μm": 4.6, "efficiency_of_an_ideal_solar_cell_0.5_μm_thick_by_direct_absorption_percent": 15.1}, "ground_state": {"method": "r²SCAN", "program": "dft", "energy_above_hull_meV_per_atom": 0, "magnetic_order": "none"}, "notes_on_the_results": {"notes": ["Every transition is moved up by 0.39 eV, which makes the least direct gap 2.01 eV, as in HSE06. The band gap in HSE06 is 1.48 eV, and without phonons nothing is absorbed between the two.", "The transition across r²SCAN's least direct gap, at a point near k = (0.23, 0.03, 0.03), is weak: its Kane energy 2|p|²/m is 0.09 eV, as a mean over polarisations. The first transition at that point whose mean Kane energy is 1 eV or more lies 0.56 eV higher.", "Up to 9 eV, the mean ε₂, smoothed, has a peak of 25 at 3.4 eV.", "Light of 589 nm lies above the direct gap, so the index there is the real part of a complex one, which we haven't tested and which can change fast with the wavelength. The index rises by 1.2084 from 656 to 486 nm, for an Abbe number of 3.3, which doesn't count, since the crystal absorbs at or near those wavelengths.", "Sunlight (AM1.5G) offers 29.7 mA/cm² above the band gap of 1.48 eV, of which a film 500 nm thick on a mirror, with no reflection at its front, absorbs 14.1 by direct transitions. With only the radiative loss of a perfect absorber with that gap, a film's efficiency would be 15.1%. With so indirect a gap a real film also absorbs with a phonon's help, as silicon does, and could be far more efficient.", "Spin–orbit coupling, which is left out, narrows the least direct gap by 0.06 eV, and may move the onsets by as much.", "The remaining notes are on the crystal's structure and ground state.", "Without spin–orbit coupling, a narrow gap in r²SCAN of a compound of Sb, Te, Hg or Tl can be too wide as well as too narrow."]}, "run_times": {"this_property": ["HSE06 single point with band energies (12 atoms, 54 k-points, bands at 3 k-points): 50 s on 16 vCPUs (AMD EPYC).", "r²SCAN single point with independent-particle optics, 2 runs (12 atoms, 5×5×5 k-mesh): 18 s (1 k-point for the optics, 40 empty bands) and 5.7 min (67 empty bands) on 4 vCPUs (AMD EPYC).", "Together these used 37 vCPU-minutes."]}}